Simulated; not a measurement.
{"formula": "RaSiH6", "space_group": "R-3m", "property": "spin–orbit splittings at the band edges", "method": {"name": "r²SCAN with spin–orbit coupling", "program": "dft", "known_error": "In our tests on 11 semiconductors with no atom heavier than tellurium, r²SCAN's split-off energies were typically 5% under the measured ones (in Carrier and Wei, arXiv:cond-mat/0403409), while its gaps are usually too narrow, and its spin splittings have had only one test against measurement (Sakano et al., arXiv:1205.3005)."}, "notes": ["The bands, and so the gap, were made self-consistent with spin–orbit coupling, with no atom moved.", "The crystal has an inversion, which with time reversal keeps every level twofold, so no band's spins are split.", "Coordinates of k are in the reciprocal axes of the conventional cell.", "The remaining notes are on the crystal's structure and ground state.", "Nearly all the compounds of Ra from which the hull is built are copies of like elements' compounds, so a missing competing phase is likelier than usual.", "The gap in r²SCAN is typically 20 to 30% too narrow, by our tests."], "values": {"r²SCAN_gap_without_the_coupling_eV": 2.27, "r²SCAN_gap_with_the_coupling_eV": 2.28, "valence_top_at": "zone-boundary point k = (0.5, 0, 0.5)", "conduction_bottom_at": "Γ", "valence_spin_splitting_meV": 0, "valence_spin_splitting_coefficient_α_eV_Å": 0, "conduction_spin_splitting_meV": 0, "conduction_spin_splitting_coefficient_α_eV_Å": 0}, "structure": {"cell": {"a": 7.004, "c": 6.771}, "sites": [["Ra", "3a", 0, 0, 0], ["Si", "3b", 0, 0, 0.5], ["H", "18h", 0.1055, 0.8945, 0.6405]], "relaxed_in": "r²SCAN", "starting_structure": "a guess, made by putting other elements into another crystal's structure, with its cell estimated from like compounds, by learned potentials and a fit to DFT's volumes"}, "ground_state": {"method": "r²SCAN", "program": "dft", "energy_above_hull_meV_per_atom": 0, "magnetic_order": "none"}, "notes_on_the_results": {"notes": ["Without the coupling, neither edge is a threefold level that lies clear of the other bands, so no split-off energy is given."]}, "run_times": {"this_property": ["r²SCAN+SOC single point with band energies (8 atoms, 100 k-points, with a search for the band edges over many further k-points): 19 s on 16 vCPUs (Intel Xeon)."]}}